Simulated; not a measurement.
{"formula": "C13H15N3S", "space_group": "Cc", "property": "spin–orbit splittings at the band edges", "method": {"name": "r²SCAN with spin–orbit coupling", "program": "dft", "known_error": "In our tests on 11 semiconductors with no atom heavier than tellurium, r²SCAN's split-off energies were typically 5% under the measured ones (in Carrier and Wei, arXiv:cond-mat/0403409), while its gaps are usually too narrow, and its spin splittings have had only one test against measurement (Sakano et al., arXiv:1205.3005)."}, "notes": ["The bands, and so the gap, were made self-consistent with spin–orbit coupling, with no atom moved.", "Coordinates of k are in the reciprocal axes of the conventional cell.", "The remaining notes are on the crystal's structure and ground state.", "In a crystal of molecules, the gap in r²SCAN+rVV10 was typically 35 to 45% narrower than by G₀W₀ in our tests."], "values": {"r²SCAN_gap_without_the_coupling_eV": 2.84, "r²SCAN_gap_with_the_coupling_eV": 2.84, "valence_top_at": "near k = (0.92, 0.28, 0.1)", "conduction_bottom_at": "zone-boundary point k = (1, 0, 0)", "valence_spin_splitting_meV": 1, "conduction_spin_splitting_meV": 0, "conduction_spin_splitting_coefficient_α_eV_Å": "under 0.05"}, "structure": {"cell": {"a": 17.258, "b": 5.054, "c": 14.587, "beta": 112.83}, "sites": [["C", "4a", 0, -0.0051, 0], ["C", "4a", 0.0115, 0.1716, 0.1573], ["C", "4a", 0.0328, 0.1831, 0.0746], ["C", "4a", 0.1086, 0.4683, 0.7544], ["C", "4a", 0.1138, 0.3373, 0.8401], ["C", "4a", 0.1661, 0.1309, 0.9012], ["C", "4a", 0.226, 0.0175, 0.3876], ["C", "4a", 0.2453, 0.2759, 0.5448], ["C", "4a", 0.273, 0.2321, 0.459], ["C", "4a", 0.3277, 0.2039, 0.2894], ["C", "4a", 0.4239, 0.2937, 0.089], ["C", "4a", 0.4457, 0.3001, 0.0068], ["C", "4a", 0.4568, 0.4776, 0.1648], ["H", "4a", 0.0159, 0.0033, 0.9352], ["H", "4a", 0.0726, 0.3387, 0.0661], ["H", "4a", 0.1436, 0.4521, 0.7077], ["H", "4a", 0.153, 0.0907, 0.9667], ["H", "4a", 0.1788, 0.3293, 0.518], ["H", "4a", 0.2544, 0.0987, 0.5907], ["H", "4a", 0.2665, 0.4178, 0.4179], ["H", "4a", 0.282, 0.4353, 0.5922], ["H", "4a", 0.3033, 0.4051, 0.2831], ["H", "4a", 0.3406, 0.1893, 0.488], ["H", "4a", 0.3437, 0.1592, 0.2258], ["H", "4a", 0.3847, 0.1843, 0.3564], ["H", "4a", 0.3815, 0.1422, 0.0948], ["H", "4a", 0.4206, 0.1563, 0.9475], ["H", "4a", 0.4419, 0.4722, 0.2302], ["N", "4a", 0.011, 0.3774, 0.3049], ["N", "4a", 0.0446, 0.3573, 0.2355], ["N", "4a", 0.0525, 0.442, 0.8676], ["S", "4a", 0.2494, 0.0396, 0.7826]], "relaxed_in": "r²SCAN+rVV10", "starting_structure": "a measured one from the Crystallography Open Database"}, "ground_state": {"method": "r²SCAN+rVV10", "program": "dft", "energy_above_hull_meV_per_atom": 220, "magnetic_order": "none"}, "notes_on_the_results": {"notes": ["Without the coupling, neither edge is a threefold level that lies clear of the other bands, so no split-off energy is given.", "Spins at the valence edge: the band's two branches lie within 1 meV of each other. The edge is a valley away from the k-points at which time reversal makes them meet, so it has no linear coefficient.", "Spins at the conduction edge: the band's two branches lie within 1 meV of each other. Near the zone-boundary point k = (1, 0, 0) they have no splitting that is linear in k, or one with a coefficient under 0.05 eV Å."]}, "run_times": {"this_property": ["r²SCAN single point, 2 runs (64 atoms): 17 s (25 k-points) and 56 s (100 k-points) on 16 vCPUs (Intel Xeon).", "r²SCAN single point with band energies, 3 runs (64 atoms, 25 k-points): from 20 s (bands at 15 k-points) to 74 s (bands at 63 k-points) on 16 vCPUs (Intel Xeon), summing to 2.0 min.", "r²SCAN+SOC single point with band energies (64 atoms, 25 k-points, with a search for the band edges over many further k-points): 3.6 min on 16 vCPUs (Intel Xeon).", "Together these used 1.8 vCPU-hours."]}}